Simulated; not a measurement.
{"material": "P4/mbm Hf₃Ge₂(100) on Fddd TiSi₂(010)", "family": "joints between two conductors", "design": {"substrate": "TiSi2", "film": "Hf3Ge2", "fit": 1}, "method": "One abrupt interface between two stoichiometric slabs in vacuum, at 0 K, with the film strained to the substrate. Indices are on the axes of each space group's standard setting. Each crystal was relaxed beforehand in r²SCAN+rVV10 in VASP. The learned potential PET-MAD ranked its faces and endings, and with D3 chose the arrangement, and but for magnetic metals and some other magnets set the film's thinning and inner displacements and each slab's far face, which DFT holds as they are. r²SCAN+rVV10 in our DFT code (PAW, 480 eV, dipole correction) relaxed up to 6 Å on each side of the interface, and the same atoms of each slab alone, for up to three pairs of endings. The values are those of the pair with the highest work of separation less the cost of its two cuts, which is the potential's less what the bare slabs gain in DFT.", "check_against_measurements": {"summary": "The works were compared with published values for 30 pairs. The 6 pairs of solid elements, whose values rest on estimated surface energies, were 0.27 J/m² off (root mean square), but the 24 of a metal on a carbide, nitride or boride, mostly measured as liquid drops and then raised by 28% (the median by which the solid metals' calculated surface energies exceed their liquids' measured surface tensions), were 1.3 J/m² too high on average, and their differences hardly beat predicting none (1.15 against 1.26 J/m²). The work functions of 41 faces, nearly all of elements, were 0.31 eV off, and 0.11 eV too low on average. Works between other compounds, and the distance, are unchecked. About a fifth of the library was added after this comparison: most of its magnets, ordered alloys and semimetals, every crystal of over 24 atoms, and those with Pr, Nd or a noble gas.", "properties": {"work of separation": {"bar": "missed, with an error in a change of 1.18 J/m², against a bar of 0.45 and 1.44 for predicting no change", "least_change_taken_as_resolved": "1.45 J/m²"}, "contact potential": {"bar": "missed, with an error in a change of 0.41 eV, against a bar of 0.30 and 0.82 for predicting no change", "least_change_taken_as_resolved": "0.45 eV"}}}, "warnings": ["Nothing tests how far the two crystals would react in time, or whether this interface could be grown. Other faces, endings or oxygen contents can give very different values."], "caution": "Some of these results are doubtful; see the notes after them.", "substrate": {"formula": "TiSi2", "space_group": "Fddd", "lattice_lengths_A": [4.777, 8.226, 8.508], "face": "(010)", "cells_in_the_ending": 1, "outer_planes_before_relaxing": "Si, Ti at 0.7 Å, Si at 1.4 Å, Si at 2.1 Å", "on_the_relaxed_bare_face": "each element's outermost atom lies at a depth of 0.0 Å for Si and 0.6 Å for Ti", "bare_work_function_eV": 4.38}, "film": {"formula": "Hf3Ge2", "space_group": "P4/mbm", "lattice_lengths_A": [7.088, 7.088, 3.684], "face": "(100)", "cells_in_the_ending": 1, "outer_planes_before_relaxing": "Hf, HfGe at 1.1 Å, HfGe at 2.5 Å", "on_the_relaxed_bare_face": "each element's outermost atom lies at a depth of 0.0 Å for Hf and 0.7 Å for Ge", "note": "The lattice lengths are the unstrained crystal's, and the bare levels the strained film's.", "bare_work_function_eV": 3.45}, "fit": "5 cells of Hf₃Ge₂(100) on 6 of TiSi₂(010), with [012] along [101], in 121.9 Å² and 208 atoms; the film is strained by −2.0% and −4.7% in the plane and +2.7% along its normal", "values": {"work_of_separation_J_per_m2": 3.33, "shortest_distance_across_A": 2.41, "contact_potential_eV": -0.93}, "standard_errors": {}, "definitions": {"work_of_separation_J_per_m2": "The energy to part the interface into two relaxed slabs, with the film still strained.", "shortest_distance_across_A": "The shortest distance between an atom of the substrate and one of the film.", "contact_potential_eV": "The film's work function less the substrate's, on the bare faces that join."}, "search": ["the learned potential PET-MAD, with D3's dispersion, relaxed 32 placings of 2 pairs of endings, and has a work of separation of 3.70 J/m² for this one", "TiSi₂ ends, before relaxing and in one cell of its face, in Si, Ti at 0.7 Å, Si at 1.4 Å, Si at 2.1 Å", "Hf₃Ge₂ ends, before relaxing and in one cell of its face, in Hf, HfGe at 1.1 Å, HfGe at 2.5 Å"], "other_endings": ["in the same DFT with Hf₃Ge₂ ending in HfGe, HfGe at 1.6 Å, Hf at 2.6 Å, which ranks 0.88 J/m² behind: contact potential −0.19 eV and work of separation 2.44 J/m², with a bare work function of 4.19 eV for Hf₃Ge₂ and Ge–Si nearest across (its joined cell's furthest atom, of Si, moved 2.14 Å; less sure, for a rearranged joined cell and a rearranged bare slab)"], "bonding": "shortest distance across 2.41 Å (Ge–Si, the film's atom first); contacts within 1.17 times their covalent radii and 0.7 Å of both atoms' shortest: Ge–Si 4.1 per nm² at 2.41–2.56 Å, Hf–Ti 6.6 per nm² at 2.43–3.16 Å, Hf–Si 19.7 per nm² at 2.56–3.08 Å, Ge–Ti 3.3 per nm² at 2.67–3.06 Å", "structure": {"cell_A": [[-4.777, 8.508, 0.0], [-9.554, -8.508, 0.0], [0.0, 0.0, 40.32]], "symbols": "Si Ti Si Si Ti Si Si Ti Si Si Ti Si Si Ti Si Si Ti Si Si Ti Si Si Ti Si Si Ti Si Si Ti Si Si Ti Si Si Ti Si Si Ti Si Si Ti Si Si Ti Si Si Ti Si Si Ti Si Si Ti Si Si Ti Si Si Ti Si Si Ti Si Si Ti Si Si Ti Si Si Ti Si Si Ti Si Si Ti Si Si Ti Si Si Ti Si Si Ti Si Si Ti Si Si Ti Si Si Ti Si Si Ti Si Si Ti Si Si Ti Si Si Ti Si Ge Hf Hf Ge Hf Ge Hf Hf Ge Hf Ge Hf Hf Ge Hf Ge Hf Hf Ge Hf Ge Hf Hf Ge Hf Ge Hf Hf Ge Hf Ge Hf Hf Ge Hf Ge Hf Hf Ge Hf Ge Hf Hf Ge Hf Ge Hf Hf Ge Hf Ge Hf Hf Ge Hf Ge Hf Hf Ge Hf Ge Hf Hf Ge Hf Ge Hf Hf Ge Hf Ge Hf Hf Ge Hf Ge Hf Hf Ge Hf Ge Hf Hf Ge Hf Ge Hf Hf Ge Hf Ge Hf Hf Ge Hf Ge Hf Hf Ge Hf", "substrate_atoms": 108, "positions_from_the_learned_potential_A": [[-5.98, 2.12, 7.19], [-9.55, -0.0, 7.73], [-8.36, 2.13, 8.47], [-7.16, 0.0, 8.87], [-5.97, 2.13, 9.8], [-9.56, 0.0, 10.48], [-8.36, 2.13, 11.04], [-7.17, 0.0, 11.77], [-5.97, 2.13, 12.5], [-9.55, -0.0, 13.12], [-8.36, 2.13, 13.81], [-7.18, 0.01, 14.54], [-5.97, 2.13, 15.13], [-9.51, 0.01, 15.93], [-3.46, 1.96, 16.66], [-7.11, -0.03, 17.01], [-5.94, 2.19, 18.03], [-8.44, 1.05, 18.65], [-3.59, 6.37, 7.19], [-7.16, 4.25, 7.73], [-5.97, 6.38, 8.47], [-4.78, 4.25, 8.87], [-3.59, 6.38, 9.8], [-7.17, 4.26, 10.48], [-5.98, 6.38, 11.04], [-4.78, 4.26, 11.77], [-3.58, 6.38, 12.5], [-7.17, 4.25, 13.12], [-5.96, 6.39, 13.85], [-4.75, 4.26, 14.47], [-13.11, -2.13, 15.16], [-7.2, 4.28, 15.88], [-10.66, -2.14, 16.96], [-4.91, 4.32, 16.87], [-3.61, 6.36, 17.96], [-6.63, 4.72, 18.86], [-3.59, -2.14, 7.19], [-7.16, -4.26, 7.73], [-5.97, -2.12, 8.47], [-9.55, 4.25, 8.87], [-3.59, -2.13, 9.8], [-7.17, -4.25, 10.48], [-5.98, -2.13, 11.04], [-4.78, -4.25, 11.77], [-3.58, -2.13, 12.5], [-7.17, -4.25, 13.12], [-5.99, -2.12, 13.81], [-4.81, -4.26, 14.47], [-3.61, -2.12, 14.99], [-7.2, -4.27, 15.86], [-5.96, 6.42, 16.62], [-4.89, -4.29, 16.93], [-3.64, -2.24, 17.52], [-6.85, -4.26, 18.55], [-1.2, 2.12, 7.19], [-4.77, -0.0, 7.73], [-3.58, 2.13, 8.47], [-2.39, 0.0, 8.87], [-1.2, 2.13, 9.8], [-4.78, 0.0, 10.48], [-3.59, 2.13, 11.04], [-2.39, 0.0, 11.77], [-1.19, 2.13, 12.5], [-4.78, -0.0, 13.12], [-3.57, 2.11, 13.87], [-2.36, -0.0, 14.59], [-10.74, -6.39, 15.14], [-4.79, -0.01, 15.87], [-8.34, -6.37, 16.57], [-2.27, -0.1, 17.43], [-10.54, -6.41, 17.92], [-5.03, -0.25, 18.49], [-8.37, -2.14, 7.19], [-11.94, -4.26, 7.73], [-10.75, -2.12, 8.47], [-9.55, -4.25, 8.87], [-8.36, -2.13, 9.8], [-11.94, -4.25, 10.48], [-10.75, -2.13, 11.04], [-9.55, -4.25, 11.77], [-8.36, -2.13, 12.5], [-2.39, 4.25, 13.12], [-10.75, -2.13, 13.88], [-9.56, -4.26, 14.62], [-8.37, -2.13, 15.15], [-11.91, -4.25, 15.96], [-6.06, -2.16, 16.63], [-9.45, -4.27, 17.19], [-8.31, -2.13, 18.14], [-3.29, 3.6, 18.33], [-10.76, 2.12, 7.19], [-14.33, -0.0, 7.73], [-8.36, -6.38, 8.47], [-11.94, 0.0, 8.87], [-10.75, 2.13, 9.8], [-9.56, -8.51, 10.48], [-8.36, -6.38, 11.04], [-11.94, 0.0, 11.77], [-10.75, 2.13, 12.5], [-0.0, -0.0, 13.12], [-8.37, -6.37, 13.81], [-11.95, 0.01, 14.41], [-10.75, 2.11, 15.06], [-14.3, 0.01, 15.96], [-8.37, 2.18, 16.52], [-11.86, -0.12, 16.78], [-10.79, 2.02, 17.74], [-13.17, 0.5, 18.61], [-5.07, 2.32, 33.13], [-7.39, 1.11, 32.69], [-4.23, 0.29, 31.64], [-8.39, 3.18, 31.42], [-5.92, 2.54, 30.39], [-3.45, 1.91, 29.48], [-8.6, 1.4, 29.24], [-5.25, 0.54, 27.99], [-6.79, 2.76, 27.75], [-2.57, 1.69, 26.79], [-5.04, 2.32, 25.83], [-7.53, 1.14, 25.6], [-4.19, 0.29, 24.39], [-8.39, 3.16, 24.12], [-5.93, 2.57, 23.21], [-3.45, 1.96, 22.26], [-8.63, 1.39, 21.96], [-5.36, 0.54, 21.0], [-6.77, 2.7, 20.52], [-2.93, 1.38, 19.63], [-4.12, 5.72, 33.13], [-6.44, 4.51, 32.69], [-3.27, 3.69, 31.64], [-2.66, -1.92, 31.42], [-4.97, 5.94, 30.39], [-12.05, -3.2, 29.48], [-7.65, 4.8, 29.24], [-4.29, 3.95, 27.99], [-5.84, 6.16, 27.75], [-11.17, -3.42, 26.79], [-4.08, 5.73, 25.83], [-6.58, 4.54, 25.6], [-3.21, 3.7, 24.38], [-2.65, -1.94, 24.18], [-4.95, 5.91, 23.21], [-12.05, -3.26, 22.15], [-7.59, 4.78, 22.03], [-4.39, 3.97, 20.69], [-5.66, 6.26, 20.5], [-11.01, -3.45, 19.36], [-6.03, -1.09, 33.13], [-8.35, -2.3, 32.69], [-5.19, -3.12, 31.64], [-9.35, -0.22, 31.42], [-6.88, -0.86, 30.39], [-4.41, -1.5, 29.48], [-9.56, -2.0, 29.24], [-6.2, -2.86, 27.99], [-7.75, -0.64, 27.75], [-3.53, -1.71, 26.79], [-5.99, -1.08, 25.83], [-8.49, -2.27, 25.6], [-5.15, -3.15, 24.38], [-9.36, -0.23, 24.12], [-6.93, -0.89, 23.17], [-4.43, -1.54, 22.35], [-9.58, -2.02, 21.94], [-6.19, -2.72, 20.62], [-7.84, -0.65, 20.39], [-3.37, -1.68, 19.91], [-6.98, -4.49, 33.13], [-9.3, -5.7, 32.69], [-10.92, 1.99, 31.64], [-10.3, -3.62, 31.42], [-7.83, -4.27, 30.39], [-10.14, 3.61, 29.48], [-10.51, -5.41, 29.24], [-7.16, -6.26, 27.99], [-8.71, -4.05, 27.75], [-9.26, 3.39, 26.79], [-6.95, -4.48, 25.83], [-9.44, -5.67, 25.6], [-10.89, 2.0, 24.3], [-10.28, -3.63, 24.1], [-7.81, -4.24, 23.12], [-10.17, 3.64, 22.09], [-10.47, -5.39, 21.92], [-7.25, -6.26, 20.56], [-8.61, -4.0, 20.39], [-9.08, 3.6, 19.46], [-12.72, 0.62, 33.13], [-0.7, -0.6, 32.69], [-11.87, -1.42, 31.64], [-1.7, 1.48, 31.42], [-8.79, -7.67, 30.39], [-11.1, 0.2, 29.48], [-1.91, -0.3, 29.24], [-12.89, -1.16, 27.99], [-9.66, -7.45, 27.75], [-10.21, -0.01, 26.79], [-12.68, 0.62, 25.83], [-0.85, -0.56, 25.6], [-11.85, -1.41, 24.31], [-1.68, 1.5, 24.13], [-8.78, -7.62, 23.13], [-11.1, 0.26, 22.12], [-1.9, -0.33, 22.09], [-12.93, -1.15, 20.88], [-9.82, -7.48, 20.45], [-10.58, -0.37, 19.29]], "relaxed_positions_A": [[-5.98, 2.12, 7.19], [-9.55, -0.0, 7.73], [-8.36, 2.13, 8.47], [-7.16, 0.0, 8.87], [-5.97, 2.13, 9.8], [-9.56, 0.0, 10.48], [-8.36, 2.13, 11.04], [-7.17, 0.0, 11.77], [-5.97, 2.13, 12.5], [-9.55, 0.0, 13.12], [-8.36, 2.13, 13.82], [-7.18, 0.01, 14.53], [-5.99, 2.13, 15.16], [-9.51, 0.02, 15.95], [-3.47, 2.0, 16.69], [-7.13, -0.0, 17.04], [-5.95, 2.16, 18.05], [-8.34, 1.05, 18.82], [-3.59, 6.37, 7.19], [-7.16, 4.25, 7.73], [-5.97, 6.38, 8.47], [-4.78, 4.25, 8.87], [-3.59, 6.38, 9.8], [-7.17, 4.26, 10.48], [-5.98, 6.38, 11.04], [-4.78, 4.26, 11.77], [-3.58, 6.38, 12.5], [-7.17, 4.25, 13.12], [-5.96, 6.38, 13.86], [-4.75, 4.26, 14.52], [-13.1, -2.12, 15.18], [-7.2, 4.28, 15.95], [-10.65, -2.12, 17.0], [-4.92, 4.34, 16.98], [-3.59, 6.38, 17.97], [-6.75, 4.65, 18.96], [-3.59, -2.14, 7.19], [-7.16, -4.26, 7.73], [-5.97, -2.12, 8.47], [-9.55, 4.25, 8.87], [-3.59, -2.13, 9.8], [-7.17, -4.25, 10.48], [-5.98, -2.13, 11.04], [-4.78, -4.25, 11.77], [-3.58, -2.13, 12.5], [-7.17, -4.25, 13.12], [-5.98, -2.12, 13.83], [-4.8, -4.26, 14.5], [-3.6, -2.11, 15.03], [-7.19, -4.27, 15.93], [-5.97, 6.44, 16.6], [-4.88, -4.29, 17.03], [-3.63, -2.22, 17.6], [-6.87, -4.27, 18.65], [-1.2, 2.12, 7.19], [-4.77, -0.0, 7.73], [-3.58, 2.13, 8.47], [-2.39, 0.0, 8.87], [-1.2, 2.13, 9.8], [-4.78, 0.0, 10.48], [-3.59, 2.13, 11.04], [-2.39, 0.0, 11.77], [-1.19, 2.13, 12.5], [-4.78, 0.0, 13.12], [-3.57, 2.12, 13.91], [-2.35, 0.0, 14.61], [-10.73, -6.38, 15.19], [-4.78, -0.0, 15.92], [-8.33, -6.36, 16.59], [-2.25, -0.07, 17.39], [-10.52, -6.39, 18.0], [-5.05, -0.26, 18.53], [-8.37, -2.14, 7.19], [-11.94, -4.26, 7.73], [-10.75, -2.12, 8.47], [-9.55, -4.25, 8.87], [-8.36, -2.13, 9.8], [-11.94, -4.25, 10.48], [-10.75, -2.13, 11.04], [-9.55, -4.25, 11.77], [-8.36, -2.13, 12.5], [-2.39, 4.25, 13.12], [-10.74, -2.13, 13.89], [-9.56, -4.26, 14.64], [-8.37, -2.13, 15.19], [-11.91, -4.23, 16.02], [-6.03, -2.14, 16.6], [-9.45, -4.24, 17.22], [-8.28, -2.1, 18.17], [-3.28, 3.62, 18.41], [-10.76, 2.12, 7.19], [-14.33, -0.0, 7.73], [-8.36, -6.38, 8.47], [-11.94, 0.0, 8.87], [-10.75, 2.13, 9.8], [-9.56, -8.51, 10.48], [-8.36, -6.38, 11.04], [-11.94, 0.0, 11.77], [-10.75, 2.13, 12.5], [0.0, 0.0, 13.12], [-8.37, -6.37, 13.84], [-11.94, 0.02, 14.44], [-10.74, 2.12, 15.1], [-14.29, 0.0, 15.99], [-8.37, 2.17, 16.58], [-11.84, -0.1, 16.84], [-10.79, 2.03, 17.78], [-13.14, 0.5, 18.66], [-5.11, 2.29, 33.19], [-7.43, 1.08, 32.76], [-4.26, 0.26, 31.7], [-8.42, 3.16, 31.49], [-5.96, 2.51, 30.46], [-3.49, 1.88, 29.54], [-8.64, 1.37, 29.3], [-5.28, 0.52, 28.05], [-6.83, 2.73, 27.82], [-2.61, 1.66, 26.86], [-5.07, 2.3, 25.9], [-7.57, 1.11, 25.66], [-4.22, 0.26, 24.46], [-8.42, 3.14, 24.16], [-5.94, 2.54, 23.26], [-3.47, 1.91, 22.3], [-8.62, 1.35, 22.0], [-5.36, 0.49, 21.04], [-6.75, 2.66, 20.56], [-2.94, 1.35, 19.64], [-4.15, 5.69, 33.19], [-6.47, 4.48, 32.76], [-3.31, 3.66, 31.7], [-2.69, -1.95, 31.49], [-5.0, 5.92, 30.46], [-12.09, -3.23, 29.54], [-7.68, 4.78, 29.3], [-4.33, 3.92, 28.05], [-5.87, 6.14, 27.82], [-11.2, -3.44, 26.86], [-4.11, 5.7, 25.9], [-6.61, 4.51, 25.66], [-3.26, 3.67, 24.44], [-2.67, -1.96, 24.22], [-4.97, 5.89, 23.26], [-12.06, -3.27, 22.23], [-7.6, 4.76, 22.05], [-4.37, 3.95, 20.79], [-5.65, 6.25, 20.46], [-10.98, -3.43, 19.41], [-6.06, -1.11, 33.19], [-8.38, -2.33, 32.76], [-5.22, -3.14, 31.7], [-9.38, -0.25, 31.49], [-6.91, -0.89, 30.46], [-4.44, -1.52, 29.54], [-9.59, -2.03, 29.3], [-6.24, -2.89, 28.05], [-7.78, -0.67, 27.82], [-3.56, -1.74, 26.86], [-6.03, -1.11, 25.9], [-8.52, -2.29, 25.66], [-5.18, -3.17, 24.46], [-9.39, -0.25, 24.18], [-6.94, -0.92, 23.25], [-4.43, -1.57, 22.42], [-9.59, -2.05, 22.01], [-6.19, -2.76, 20.76], [-7.85, -0.73, 20.48], [-3.41, -1.7, 19.97], [-7.02, -4.52, 33.19], [-9.34, -5.73, 32.76], [-10.95, 1.96, 31.7], [-10.34, -3.65, 31.49], [-7.87, -4.29, 30.46], [-10.18, 3.58, 29.54], [-10.55, -5.43, 29.3], [-7.19, -6.29, 28.05], [-8.74, -4.07, 27.82], [-9.29, 3.36, 26.86], [-6.98, -4.51, 25.9], [-9.48, -5.7, 25.66], [-10.92, 1.97, 24.41], [-10.32, -3.65, 24.16], [-7.84, -4.28, 23.22], [-10.18, 3.59, 22.2], [-10.49, -5.43, 22.01], [-7.25, -6.3, 20.68], [-8.65, -4.06, 20.49], [-9.15, 3.53, 19.58], [-12.75, 0.59, 33.19], [-0.74, -0.62, 32.76], [-11.91, -1.44, 31.7], [-1.74, 1.46, 31.49], [-8.82, -7.7, 30.46], [-11.13, 0.18, 29.54], [-1.95, -0.33, 29.3], [-12.93, -1.18, 28.05], [-9.7, -7.48, 27.82], [-10.25, -0.04, 26.86], [-12.71, 0.6, 25.9], [-0.88, -0.59, 25.66], [-11.88, -1.44, 24.41], [-1.72, 1.46, 24.19], [-8.81, -7.66, 23.2], [-11.11, 0.22, 22.24], [-1.9, -0.37, 22.11], [-12.9, -1.17, 20.91], [-9.85, -7.47, 20.48], [-10.53, -0.36, 19.36]], "largest_force_eV_per_A": 0.053}, "notes_on_the_results": {"warnings": ["The joined cell has rearranged, moving an atom of Si in TiSi₂ by 1.6 Å, and another search could end elsewhere.", "Alone, the slab of TiSi₂ has rearranged, moving an atom of Si by 1.2 Å, much as in the joined cell. Its bare levels are that slab's, and the work is measured against it."]}, "run_times": ["structure search with the learned potential PET-MAD and D3 (208 atoms): 496 s on 16 vCPUs (AMD EPYC).", "r²SCAN+rVV10 relaxation of a slab in our DFT code, 5 runs (100 to 208 atoms): 183 to 931 s each on 16 vCPUs (AMD EPYC).", "r²SCAN+rVV10 single point of a slab in our DFT code, 2 runs (208 atoms): 461 to 597 s each on 60 vCPUs (Intel Xeon).", "r²SCAN+rVV10 single point of a slab in our DFT code, 3 runs (100 to 108 atoms): 130 to 535 s each on 16 vCPUs (AMD EPYC)."]}